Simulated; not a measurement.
{"formula": "BiCrO4F", "space_group": "C2/m", "property": "dielectric response", "method": {"name": "r²SCAN perturbation theory, at 0 K", "program": "dft", "known_error": "In our tests of r²SCAN on salts of Pb or Bi, without spin–orbit coupling, the static permittivity was typically 17% from the measured one and up to 68% (12 crystals), and no electronic permittivity under 10 was compared with a measurement."}, "notes": ["The indices and the reflectance, at normal incidence, hold well below the gap and above the vibrations, and the polarisability is by Clausius and Mossotti's relation. A single permittivity is a mean over directions, and the single index and the reflectance follow from the mean electronic permittivity. The principal indices are listed lowest first, and the birefringence is their spread.", "Tensors have x along a and y in the plane of a and b, and a Born tensor is that of the atom at its site's listed position, with a row for each direction of the field. An element's sites are numbered in the structure's order.", "The listed frequencies are harmonic, at Γ and transverse, with each degenerate set given once. Stability away from Γ wasn't calculated."], "values": {"static_permittivity": 21.9, "electronic_permittivity": 4.28, "ionic_permittivity": 17.7, "refractive_index": 2.07, "principal_refractive_indices": [1.997, 2.1, 2.109], "birefringence": 0.111, "reflectance_below_the_gap": 0.121, "electronic_polarisability_Å3_per_formula_unit": 14.0, "static_permittivity_tensor": [[21.3, 0, 5.9], [0, 24.7, 0], [5.9, 0, 19.8]], "electronic_permittivity_tensor": [[4.03, 0, -0.13], [0, 4.45, 0], [-0.13, 0, 4.36]], "born_charges_e": [{"site": "Bi", "mean": 5.59, "tensor": [[5.41, 0, 0.65], [0, 5.85, 0], [0.22, 0, 5.51]]}, {"site": "Cr", "mean": 3.71, "tensor": [[3.56, 0, -0.42], [0, 3.63, 0], [0.33, 0, 3.94]]}, {"site": "O1", "mean": -1.89, "tensor": [[-0.51, 0, -0.31], [0, -0.42, 0], [-0.73, 0, -4.75]]}, {"site": "O2", "mean": -1.48, "tensor": [[-3.77, 0, -0.61], [0, -0.24, 0], [-0.35, 0, -0.44]]}, {"site": "O3", "mean": -2.17, "tensor": [[-1.02, 1.1, 0.68], [0.99, -4.09, -1.2], [0.73, -1.08, -1.4]]}, {"site": "F", "mean": -1.58, "tensor": [[-2.67, 0, -0.68], [0, -0.62, 0], [-0.93, 0, -1.46]]}], "infrared_active_frequencies_cm-1": [45, 92, 113, 115, 143, 158, 172, 265, 320, 320, 353, 358, 386, 427, 794, 870, 929, 975], "permittivity_that_each_adds": [0.08, 5.83, 2.96, 4.77, 1.3, 0.05, 0.39, 0.61, 0.45, 0.0, 0.04, 0.02, 0.02, 0.08, 0.51, 0.21, 0.2, 0.14], "other_optical_frequencies_cm-1": [46, 57, 59, 70, 111, 117, 130, 142, 156, 196, 300, 324, 364, 371, 371, 385, 418, 804, 885, 921, 967], "highest_polar_longitudinal_frequency_cm-1": 1043}, "structure": {"cell": {"a": 9.503, "b": 7.255, "c": 6.776, "beta": 106.58}, "sites": [["Bi", "4i", 0.2037, 0, 0.1262], ["Cr", "4i", 0.3495, 0, 0.7166], ["O", "4i", 0.2476, 0, 0.4778], ["O", "4i", 0.4801, 0, 0.2741], ["O", "8j", 0.1885, 0.3193, 0.1558], ["F", "4i", 0.0143, 0, 0.8213]], "relaxed_in": "r²SCAN", "starting_structure": "a calculated one from the Alexandria database"}, "ground_state": {"method": "r²SCAN", "program": "dft", "energy_above_hull_meV_per_atom": 0, "magnetic_order": "none"}, "notes_on_the_results": {"notes": ["Of the 17.7 that the ions add to the mean permittivity, 5.83 comes from the vibration at 92 cm⁻¹ (kinetic energy 37% Bi, 33% O and 26% Cr), 4.77 from that at 115 cm⁻¹ (46% O, 31% Bi and 23% Cr) and 2.96 from that at 113 cm⁻¹ (51% O, 27% Bi and 20% Cr). The polar vibrations' mean frequency, weighted by what each adds and taken over inverse squares, is 113 cm⁻¹.", "The lowest optical vibration's kinetic energy is 81% O and 15% F, and the highest one's 75% O and 25% Cr.", "The structure's symmetry forbids piezoelectricity.", "The remaining notes are on the crystal's structure and ground state.", "Without spin–orbit coupling, a wide gap in r²SCAN of an oxide of Bi is typically within about 10% of the measured edge of absorption."]}, "run_times": {"this_property": ["r²SCAN DFPT Γ-point phonons, permittivity and Born charges with their ground state (14 atoms, 75 k-points, further k-points of its own for the field's response): 32 s on 16 vCPUs (AMD EPYC)."]}}